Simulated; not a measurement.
{"formula": "Ca3ZrPd4", "space_group": "P4/mmm", "property": "relaxed structure and formation energy", "method": {"name": "r²SCAN", "program": "dft", "known_error": "On alloys and other crystals with few anions or none in our tests, it missed measured formation enthalpies by 0.05 eV per atom and volumes by 1.5% on average. Its competing phases and elements may have used any of our builds. Put on one zero, their energies agreed within 0.13 meV per atom in nine of ten, but about one magnetic run in fifty ended in another state."}, "notes": ["A learned potential took the relaxation's first steps, and DFT finished it. No distortion of lower symmetry was looked for, except any that an order of spins or orbitals brings, so the crystal may be unstable against one.", "The hull is built from a list of measured and predicted phases of these elements, in the same method. Most of those were relaxed by a learned potential and then loosely by DFT, which in a few left the potential's cell as it was.", "In our tests the cohesive energies of 22 transition metals missed by 0.4 eV per atom on average, and a compound carries its elements' errors in proportion.", "The states at the Fermi level are averaged over about 0.1 eV.", "A label such as Ca1 counts that element's sites, in the structure's order.", "Our list of phases has no other structure of this formula, so none was compared."], "structure": {"cell": {"a": 3.426, "c": 14.313}, "sites": [["Ca", "1a", 0, 0, 0], ["Ca", "2g", 0, 0, 0.2514], ["Zr", "1b", 0, 0, 0.5], ["Pd", "2h", 0.5, 0.5, 0.126], ["Pd", "2h", 0.5, 0.5, 0.3992]], "relaxed_in": "r²SCAN", "before_relaxation": {"source": "a calculated one from the Alexandria database", "space_group": "P4/mmm", "cell": {"a": 3.461, "c": 14.318}, "sites": [["Ca", "1a", 0, 0, 0], ["Ca", "2g", 0, 0, 0.2508], ["Zr", "1b", 0, 0, 0.5], ["Pd", "2h", 0.5, 0.5, 0.1265], ["Pd", "2h", 0.5, 0.5, 0.3982]]}}, "values": {"formation_energy_eV_per_atom": -0.674, "energy_above_hull_meV_per_atom": 12, "cohesive_energy_eV_per_atom": 4.22, "band_gap_eV": 0.0, "states_at_fermi_level_per_eV_per_atom": 0.44, "unenhanced_sommerfeld_coefficient_mJ_per_K2_per_mol_of_atoms": 1.04, "density_g_per_cm3": 6.3, "volume_Å3_per_atom": 20.99, "magnetic_order": "none", "dimensions_of_bonding": 3, "is_polar": false, "nearest_neighbours_Å": {"Zr–Pd": 2.82, "Ca–Pd": 3.01}, "neighbours": {"Ca1": "8 Pd at 3.02 Å and 4 Ca at 3.43 Å", "Ca2": "8 Pd (4 at 3.01 and 4 at 3.22 Å), 4 Ca at 3.43 Å and 1 Zr at 3.56 Å", "Zr": "8 Pd at 2.82 Å, 4 Zr at 3.43 Å and 2 Ca at 3.56 Å", "Pd1": "8 Ca (4 at 3.01 and 4 at 3.02 Å) and 4 Pd at 3.43 Å", "Pd2": "4 Zr at 2.82 Å, 5 Pd (1 at 2.89 and 4 at 3.43 Å) and 4 Ca at 3.22 Å"}, "lowest_mixture_of_other_formulas": [{"formula": "Ca3Pd2", "space_group": "R-3", "share_of_atoms": 0.5, "formation_energy_eV_per_atom": -0.621, "structure_is_from": "the Materials Project"}, {"formula": "CaZrPd2", "space_group": "P4/mmm", "share_of_atoms": 0.3, "formation_energy_eV_per_atom": -0.688, "structure_is_from": "OQMD"}, {"formula": "ZrPd3", "space_group": "P6_3/mmc", "share_of_atoms": 0.2, "formation_energy_eV_per_atom": -0.847, "structure_is_from": "the Materials Project"}], "energy_above_that_mixture_meV_per_atom": 12}, "notes_on_the_results": {"notes": ["The formation energy is relative to fcc Ca, ω-Zr (lower in r²SCAN than its usual form) and fcc Pd (ferromagnetic in r²SCAN, unlike the real metal; the moments lower that metal by about 10 meV per Pd atom).", "No lower state came from starting with parallel or opposed spins."]}, "run_times": {"relaxation_and_ground_state": ["The learned potential PET-MAD, first guess at the structure, which DFT may not use (8 atoms): 17 s on 4 vCPUs (AMD EPYC).", "r²SCAN single point, 10 runs: from 9 s (8 atoms, 200 k-points, light settings) to 28 s (16 atoms, 100 k-points, spin-polarised, light settings) on 4 vCPUs (AMD EPYC), summing to 2.9 min.", "r²SCAN single point (16 atoms, 128 k-points, spin-polarised, light settings): 17 s on 16 vCPUs (AMD EPYC).", "r²SCAN relaxation (8 atoms, 256 k-points, 5 steps): 25 s on 4 vCPUs (AMD EPYC).", "r²SCAN relaxation (8 atoms, 512 k-points, 4 steps): 15 s on 16 vCPUs (AMD EPYC).", "r²SCAN single point with band energies (8 atoms, 256 k-points, bands at 141 k-points): 18 s on 4 vCPUs (AMD EPYC).", "Together these used 24 vCPU-minutes."]}}